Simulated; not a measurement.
{"formula": "Bi2SbTe3", "space_group": "P-3m1", "property": "orbital make-up of the electronic states", "method": {"name": "r²SCAN+rVV10, with Löwdin's projections of the states", "program": "our DFT code", "known_error": "In our tests on 61 crystals, our DFT code and VASP agreed within 0.05 eV on a centre and 1 point on a share nine times in ten, but another choice of orbitals often changes a share by 10 to 60% of itself, and typically moves a centre by 0.1 eV, or by 0.3 for an early metal's d and 0.7 for a metal's p."}, "notes": ["Our DFT code projects the states on free atoms' orbitals, made orthogonal by Löwdin's method, and our own script averages over energy, so counts and shares are approximate.", "A shell's centre is the mean energy of the middle 80% of its filled states, over all its element's atoms, and its marks are the means around their 10% and 90% points. Its count includes its share of the bonds, so a formally empty shell has one too.", "Energies are from the Fermi level, and states are counted down to −17 eV. A shell may have gaps between its marks, so its centre is a mean and needn't be a level. Weight in a distant band can pull a mark far out, and the centre too.", "Densities of states are of both spins, and are converged to about 5%, except beside narrow peaks and in dips. Those at the Fermi level are averaged over about 0.1 eV, so beside a steep edge they take in its tail.", "The rest of the states lies in shells that aren't named, such as most elements' outer s, or in no orbital, as between the atoms.", "These states are calculated without spin–orbit coupling, which would split Bi 6p, Sb 5p and Te 5p."], "caution": "The crystal's structure or ground state is in some doubt; see the notes after the results.", "structure": {"cell": {"a": 4.379, "c": 24.576}, "sites": [["Bi", "2d", "1/3", "2/3", 0.0341], ["Bi", "2d", "1/3", "2/3", 0.7869], ["Sb", "2c", 0, 0, 0.3745], ["Te", "2c", 0, 0, 0.142], ["Te", "2d", "1/3", "2/3", 0.2955], ["Te", "2d", "1/3", "2/3", 0.5587]], "relaxed_in": "r²SCAN+rVV10", "starting_structure": "a calculated one from the Open Quantum Materials Database"}, "values": {"filled_shells": {"Bi 6s": {"electrons_per_atom": 1.9, "centre_eV": -11.09, "lower_mark_eV": -13.2, "upper_mark_eV": -6.0}, "Bi 6p": {"electrons_per_atom": 2.9, "centre_eV": -3.21, "lower_mark_eV": null, "upper_mark_eV": -1.0}, "Sb 5s": {"electrons_per_atom": 1.9, "centre_eV": -9.44, "lower_mark_eV": -12.8, "upper_mark_eV": -2.7}, "Sb 5p": {"electrons_per_atom": 2.7, "centre_eV": null, "lower_mark_eV": null, "upper_mark_eV": -2.4}, "Te 5s": {"electrons_per_atom": 1.9, "centre_eV": -11.57, "lower_mark_eV": -13.1, "upper_mark_eV": -7.7}, "Te 5p": {"electrons_per_atom": 4.3, "centre_eV": -3.09, "lower_mark_eV": -6.0, "upper_mark_eV": -1.3}}, "states_at_the_fermi_level_per_eV_per_atom": 0.026, "mean_states_per_eV_per_atom_in_ranges_from_the_fermi_level": {"−1.5 to 0 eV": 0.38, "−0.3 to 0 eV": 0.057, "0 to 0.3 eV": 0.074, "0 to 1.5 eV": 0.58}, "shares_at_the_fermi_level_percent": {"Bi 6p": 45, "Sb 5p": 23, "Te 5p": 17, "Te 5s": 9, "Bi 6s": 2, "Sb 5s": 1, "the rest": 3}, "states_at_the_fermi_level_per_eV_per_atom_of_its_element": {"Bi 6s": 0.002, "Bi 6p": 0.035, "Sb 5s": 0.001, "Sb 5p": 0.036, "Te 5s": 0.005, "Te 5p": 0.009}}, "ground_state": {"method": "r²SCAN+rVV10", "program": "our DFT code", "energy_above_hull_meV_per_atom": 58, "magnetic_order": "none"}, "notes_on_the_results": {"notes": ["Part of Sb 5p lies far down, among the s bands, which pull its lower mark down to −9.6 eV, and can pull its centre too, which comes out at −4.34 eV, so neither is given as a value.", "Part of Bi 6p lies far down, among the s bands, which pull its lower mark down to −8.4 eV, so that isn't given as a value.", "Within 1.5 eV of the Fermi level the density of states, per eV and atom and averaged over about 0.1 eV, is highest (1.03) at +0.95 eV. Within 1.5 eV of the Fermi level it is lowest (0.024) at +0.05 eV.", "The remaining notes are on the crystal's structure and ground state.", "Another structure of this formula, one from OQMD in space group P-3m1 too but with its atoms arranged differently, lies 51 meV per atom below the crystal.", "The ground state's bands, in r²SCAN+rVV10, touch or overlap only slightly, and that functional can close a real gap.", "Spin–orbit coupling takes the ground state's density of states at the Fermi level from 0.03 to 0.05 per eV per atom."]}, "run_times": {"this_property": ["Our DFT code, r²SCAN+rVV10 single point with density of states (12 atoms, 192 k-points, 867-point k-mesh for the density of states): 39 s on 16 vCPUs (AMD EPYC)."]}}